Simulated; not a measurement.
{"formula": "NaErS2", "space_group": "R-3m", "property": "point defect", "of": {"defect": "Er on Na's site"}, "method": {"name": "DD-RSH-CAM supercell at one k-point, with the atoms held where r²SCAN left them after a search in PBEsol, and corrected for its size, with the 4f electrons of Er held in the core, as many as Er³⁺ has", "program": "VASP 6.6.1, with our DFT code for the band gap and the permittivities, and pydefect 0.10.1 for the correction", "known_error": "This sort of defect wasn't checked systematically, but donors' levels deeper than 0.1 eV were 0.4 eV from measured ones on average, and anion vacancies' 0.2 eV; any level at which the 4f shell of Er gains or loses an electron is missing, and so is any charge that needs one."}, "notes": ["Charges from +2 to 0 were calculated, in a supercell of 48 atoms whose images lie 10.5 Å apart. There, at one mean-value k-point, away from Γ, VASP relaxed nine defect structures with PBEsol, and then, with r²SCAN, the best at each charge that the defect held. A relaxation stops, often at its first step in the second functional, once it is predicted to gain under 4 meV more in the first or 8 meV in the second, and that gain is counted. One that runs out of steps may have up to 50 meV left. The size correction (after Kumagai and Oba) uses a static permittivity of 8.4 to 14.3 by axis.", "VASP then ran DD-RSH-CAM on two of the defect's structures and on the perfect cell, with the atoms held. Those are the states that were stable in r²SCAN or might become so, and the hybrid hasn't tested any other charge. The valence-band top is the perfect cell's highest level, moved by r²SCAN's step from its k-point to the true top, and the gap of 3.9 eV is DD-RSH-CAM's by our DFT code. The 4f electrons of Er are held in the core, so any band edge, level or trapping that they would bring is left out. DD-RSH-CAM's share of exact exchange falls from 100% at short range to 21% at long range, which is the inverse of the crystal's electronic permittivity, and is half way between at 0.4 Å.", "The remaining notes are on the crystal's structure and ground state.", "Er is calculated as trivalent, with its 4f electrons held in the core, so their moment and levels are left out. Its PAW file is pslibrary's, regenerated with an added f projector that was set by agreement with VASP.", "The gap in r²SCAN is usually too narrow, but the 4f levels that are left out, above all Pr's and Tb's, can really lie inside a wide gap, and make the real one narrower still."], "caution": "Some of these results are doubtful; see the notes after them.", "values": {"stable_charges": null, "transition_levels": null}, "structure": {"cell": {"a": 3.931, "c": 19.821}, "sites": [["Na", "3a", 0, 0, 0], ["Er", "3b", 0, 0, 0.5], ["S", "6c", 0, 0, 0.2421]], "relaxed_in": "r²SCAN", "starting_structure": "a measured one from the Crystallography Open Database"}, "ground_state": {"method": "r²SCAN", "program": "our DFT code", "energy_above_hull_meV_per_atom": 0, "magnetic_order_without_4f_moments": "none"}, "notes_on_the_results": {"notes": ["Its levels in DD-RSH-CAM aren't settled, since at a charge of +1 a carrier has a wide orbital, which in so small a cell gains up to 0.4 eV too much by exchange with itself.", "Counting from the valence-band top, the study from r²SCAN's energies, in HSE06's gap of 3.3 eV, has (+2/+1) shallow, about 0.2 eV from the conduction-band bottom by a hydrogen-like model; (+1/0) shallow, about 0.05 eV from the conduction-band bottom by a hydrogen-like model.", "These further numbers aren't settled. By DD-RSH-CAM's own states, at +2 and +1, (+2/+1) lies 0.65 eV below the conduction-band bottom. The energy of so spread an electron depends on the cell. At its one k-point, the perfect crystal's lowest empty level lies 0.27 eV above the conduction-band bottom, and the electron gains up to 0.37 eV by exchange with itself.", "The remaining notes are on the crystal's structure and ground state.", "Learned potentials relaxed some other structures of this formula and put them higher, and DFT didn't calculate them, so one may still be lower."]}, "run_times": {"this_property": ["Our DFT code, r²SCAN DFPT permittivity and Born charges with their ground state (4 atoms, 108 k-points, 256-point k-mesh for the field's response in a reduced basis, 400-point k-mesh for the sum of the electric susceptibility): 55 s on 4 vCPUs (AMD EPYC).", "Our DFT code, RPA@r²SCAN dielectric matrix at one q-point with its ground state (4 atoms, 4 k-points, 794 empty bands, 150 eV screening cutoff): 9 s on 4 vCPUs (Intel Xeon).", "Our DFT code, DD-RSH-CAM single point (4 atoms, 108 k-points): 23 s on 16 vCPUs (Intel Xeon).", "Our DFT code, DD-RSH-CAM's screened stand-in single point with band energies (4 atoms, 108 k-points, bands at 1 k-point): 23 s on 16 vCPUs (Intel Xeon).", "Our DFT code, r²SCAN single point (4 atoms, 108 k-points): 6 s on 4 vCPUs (Intel Xeon).", "Our DFT code, HSE06 single point with band energies (4 atoms, 108 k-points, bands at 1 k-point): 15 s on 16 vCPUs (Intel Xeon).", "Our DFT code, r²SCAN single point with band energies (4 atoms, 256 k-points, bands at 4 k-points): 7 s on 4 vCPUs (Intel Xeon).", "Our DFT code, r²SCAN DFPT Γ-point phonons, permittivity and Born charges with their ground state (4 atoms, 108 k-points, 256-point k-mesh for the field's response in a reduced basis, 400-point k-mesh for the sum of the electric susceptibility): 86 s on 4 vCPUs (AMD EPYC).", "pydefect, finite-size charge corrections, 8 runs: 2 to 3 s each on 4 vCPUs (AMD EPYC), summing to 18 s.", "Its runs, timed or not, include those on the perfect crystal, and the semilocal search for the defect's structures."]}}